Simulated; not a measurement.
{"material": "amorphous Hf₆₀Ba₂₇Zr₇Si₆ oxide", "family": "amorphous high-κ oxides", "design": {"base": "Hf", "second": "Si", "second_percent": 6, "third": "Ba", "third_percent": 27, "fourth": "Zr", "fourth_percent": 7, "nitrogen": 0}, "nominal_atomic_percent": {"Ba": 9.89, "Hf": 21.98, "O": 63.37, "Si": 2.2, "Zr": 2.56}, "method": "One cell of this glass, which learned potentials quenched from the melt and DFT then relaxed. One cell's values scatter about the glass's. Springs kept the hot anions from pairing. So fast a quench leaves more disorder than a real glass has, and the composition may really crystallise or unmix. VASP then calculated the cells in r²SCAN+rVV10 at one k-point, without spin. A cell counts as relaxed if no force is over 0.15 eV/Å. A learned potential proposes how the ions follow a strain or a field, and directions in which it slides are pinned. That can leave one cell's modulus a fifth too high. The moduli are Voigt's averages, an upper bound. Neighbours are counted within 1.32 times the cation's usual distance to its three nearest anions, and their means are over the cations. The mean bond length averages each kind of bond's median. The formation energy is from the elements' crystals and molecules, whose runs had their own cutoff and k-meshes, with no correction. The electrons' responses are plain r²SCAN's. The spectrum is of independent electrons on a finer mesh, with the empty bands raised by HSE06's shift. Tauc's line is fitted where α is 30,000 to 200,000 per cm, and no gap is given where it ends well below the cells' lowest transitions. The index is at 633 nm, from ε∞ in a finite field, with that spectrum's dispersion.", "check_against_measurements": {"summary": "Against measurements on dense films and bulk glasses of oxides and oxynitrides, this method's mean error, and its root-mean-square error in a change, were: density 1% low and 5% (45 cases); Young's modulus 18% low and 21% (29 cases); index 1% high and 3% (34 cases); dielectric constant κ 3% low and 37% (76 cases); Tauc gap 13% low and 23% (31 cases, and 1 with no value). Over amorphous materials of all sorts, they were 1% high and 2% for 50 bond lengths, and 1% high and 13% for 53 coordination numbers. No formation energy or thermal conductivity was compared.", "properties": {"density": {"bar": "met", "least_change_taken_as_resolved": "12%"}, "Young's modulus": {"bar": "missed, with an error in a change of 21% (23% among films), against a bar of 11% and 64% for predicting no change", "least_change_taken_as_resolved": "26%"}, "refractive index": {"bar": "missed, with an error in a change of 4.1% among films, against a bar of 3.5% and 19% for predicting no change", "least_change_taken_as_resolved": "7%"}, "dielectric constant κ": {"bar": "missed, with an error in a change of 37% (45% among films), against a bar of 15% and 90% for predicting no change", "least_change_taken_as_resolved": "57%"}, "Tauc gap": {"bar": "missed, with an error in a change of 23%, against a bar of 9% and 39% for predicting no change", "least_change_taken_as_resolved": "26%"}, "mean bond length": {"bar": "missed, with an error in a change of 2.7% among films, against a bar of 2% and 22% for predicting no change", "least_change_taken_as_resolved": "4%"}, "mean coordination number": {"bar": "missed, with an error in a change of 13% (15% among films), against a bar of 10% and 69% for predicting no change", "least_change_taken_as_resolved": "17%"}}}, "atoms_in_the_cell": {"Ba": 10, "Hf": 22, "O": 64, "Si": 3, "Zr": 2}, "density_g_per_cm3": 7.362, "youngs_modulus_gpa": 89.374, "mean_coordination": 6.324, "mean_bond_length_angstrom": 2.312, "formation_energy_ev_per_atom": -3.586, "static_dielectric_constant": 16.631, "refractive_index": 1.948, "tauc_gap_ev": 5.451, "bulk_modulus_gpa": 87.953, "shear_modulus_gpa": 33.583, "electronic_dielectric_constant": 3.693, "hse06_gap_between_levels_at_gamma_ev": 5.415, "failures": [], "structure_from_the_learned_potential": {"cubic_cell_side_angstrom": 11.454, "positions_angstrom": {"Ba": [[3.023, 6.781, 9.543], [0.99, 3.345, 9.232], [0.556, 3.431, 3.234], [7.194, 3.735, 5.741], [5.969, 0.641, 10.911], [10.648, 8.53, 2.809], [4.455, 8.38, 5.507], [7.461, 0.39, 3.515], [3.551, 9.119, 1.781], [4.097, 1.577, 6.649]], "Hf": [[0.663, 9.211, 10.658], [10.336, 6.664, 8.899], [4.363, 5.0, 3.635], [8.379, 3.63, 9.625], [6.393, 3.637, 1.67], [0.96, 7.886, 6.044], [3.312, 5.164, 6.51], [4.074, 1.393, 2.659], [10.439, 1.826, 6.171], [1.526, 10.922, 4.671], [9.193, 6.018, 0.368], [3.26, 3.693, 0.824], [1.52, 10.978, 8.089], [9.318, 1.725, 0.596], [5.313, 4.088, 9.386], [0.723, 0.358, 1.095], [10.02, 9.501, 7.384], [4.161, 9.946, 8.727], [8.362, 7.527, 5.66], [7.367, 11.154, 7.295], [10.04, 0.733, 9.113], [8.854, 9.48, 11.125]], "O": [[1.841, 8.843, 4.525], [4.679, 5.502, 7.991], [2.15, 9.242, 9.188], [7.116, 4.772, 8.386], [11.415, 8.024, 7.901], [0.454, 1.108, 5.039], [6.481, 4.942, 3.396], [2.369, 3.678, 7.214], [8.641, 7.856, 1.049], [10.906, 6.147, 1.445], [2.215, 1.741, 1.311], [3.118, 0.296, 9.015], [8.928, 1.882, 5.018], [2.974, 5.93, 4.653], [4.586, 9.077, 10.602], [8.35, 11.168, 0.62], [10.76, 10.045, 0.511], [2.463, 7.039, 7.015], [10.221, 8.483, 5.574], [1.633, 4.909, 0.927], [4.67, 4.115, 5.443], [4.823, 2.404, 0.882], [5.088, 8.26, 8.032], [3.129, 3.482, 2.965], [7.952, 7.887, 3.753], [8.798, 10.428, 9.19], [5.881, 8.013, 1.044], [5.589, 2.439, 8.535], [10.304, 8.035, 10.443], [4.958, 11.252, 1.991], [8.822, 5.725, 9.895], [1.872, 10.426, 0.181], [9.537, 3.722, 11.343], [7.201, 8.516, 10.176], [5.853, 10.961, 8.537], [6.47, 0.629, 5.914], [10.967, 5.247, 7.642], [10.985, 3.695, 5.585], [9.585, 2.654, 8.154], [0.228, 6.206, 5.222], [6.698, 3.647, 10.86], [9.173, 5.656, 5.67], [8.429, 1.586, 10.126], [0.857, 10.729, 2.822], [9.495, 0.101, 7.104], [4.675, 4.961, 1.467], [3.453, 4.057, 10.295], [7.922, 9.496, 6.425], [3.128, 10.342, 6.857], [0.246, 5.78, 10.322], [8.781, 7.58, 7.857], [7.834, 2.284, 1.745], [0.337, 1.196, 7.949], [6.607, 6.807, 6.29], [11.258, 10.376, 9.091], [0.483, 10.119, 6.455], [10.718, 1.523, 1.972], [3.212, 0.405, 4.235], [5.66, 2.401, 3.311], [11.072, 1.154, 10.822], [7.644, 5.359, 1.3], [4.985, 7.091, 3.349], [5.588, 6.566, 10.216], [1.426, 7.584, 0.346]], "Si": [[5.832, 8.039, 10.898], [10.698, 5.203, 6.035], [0.714, 6.107, 0.404]], "Zr": [[6.604, 6.877, 8.298], [6.76, 6.872, 2.498]]}}, "structure_relaxed_by_dft": {"cubic_cell_side_angstrom": 11.413, "positions_angstrom": {"Ba": [[3.049, 6.818, 9.366], [1.053, 3.282, 9.143], [0.741, 3.549, 3.433], [7.097, 3.934, 5.762], [6.076, 0.56, 10.88], [10.72, 8.442, 2.83], [4.642, 8.641, 5.467], [7.335, 0.221, 3.307], [3.517, 9.031, 1.821], [4.05, 1.605, 6.454]], "Hf": [[0.735, 9.163, 10.63], [10.359, 6.613, 8.914], [4.31, 5.005, 3.514], [8.355, 3.656, 9.627], [6.402, 3.626, 1.65], [0.931, 7.878, 6.012], [3.116, 5.139, 6.305], [4.085, 1.367, 2.655], [10.221, 1.761, 6.323], [1.382, 10.911, 4.663], [9.214, 6.023, 0.397], [3.301, 3.55, 0.719], [1.562, 10.961, 8.073], [9.379, 1.829, 0.684], [5.313, 4.04, 9.148], [0.752, 0.372, 1.106], [9.986, 9.458, 7.485], [4.272, 10.063, 8.649], [8.314, 7.655, 5.644], [7.284, 11.362, 6.853], [9.991, 0.68, 9.206], [8.894, 9.443, 11.231]], "O": [[1.768, 8.836, 4.465], [4.452, 5.339, 7.87], [2.262, 9.301, 9.176], [7.096, 4.904, 8.383], [0.062, 7.954, 7.958], [0.123, 1.024, 5.037], [6.454, 4.94, 3.35], [2.116, 3.607, 6.877], [8.631, 7.813, 1.191], [10.96, 6.086, 1.446], [2.315, 1.668, 1.217], [3.141, 0.456, 8.918], [8.265, 1.485, 5.722], [2.684, 5.688, 4.386], [4.718, 9.264, 10.557], [8.387, 11.139, 0.776], [10.792, 10.01, 0.525], [2.52, 7.057, 6.851], [10.24, 8.424, 5.604], [1.713, 4.81, 0.883], [4.614, 4.2, 5.35], [4.916, 2.311, 0.892], [5.125, 8.339, 8.027], [3.2, 3.372, 2.874], [7.783, 8.02, 3.783], [8.911, 10.32, 9.395], [5.828, 7.982, 1.044], [5.812, 2.54, 8.072], [10.314, 7.922, 10.535], [4.99, 11.132, 2.077], [8.794, 5.738, 9.895], [1.918, 10.361, 0.235], [9.53, 3.778, 11.337], [7.264, 8.444, 10.197], [5.949, 11.123, 8.349], [5.974, 11.154, 5.483], [10.735, 5.119, 7.636], [10.452, 3.616, 5.492], [9.547, 2.614, 8.227], [0.222, 6.065, 5.324], [6.636, 3.588, 10.733], [9.051, 5.771, 5.6], [8.445, 1.605, 10.226], [0.736, 10.69, 2.826], [9.517, 0.015, 7.254], [4.673, 4.888, 1.389], [3.513, 3.846, 10.15], [8.03, 9.54, 6.5], [3.149, 10.378, 6.82], [0.321, 5.703, 10.258], [8.818, 7.598, 7.902], [7.904, 2.351, 1.85], [0.282, 1.195, 7.891], [6.611, 6.896, 6.358], [11.305, 10.342, 9.119], [0.514, 10.051, 6.483], [10.819, 1.656, 2.022], [2.991, 0.543, 4.194], [5.677, 2.335, 3.347], [11.102, 1.176, 10.845], [7.601, 5.364, 1.251], [4.921, 7.059, 3.351], [5.521, 6.64, 10.124], [1.524, 7.504, 0.313]], "Si": [[5.824, 8.083, 10.858], [10.492, 5.151, 6.021], [0.803, 6.027, 0.387]], "Zr": [[6.738, 6.999, 8.36], [6.74, 6.87, 2.487]]}}, "run_times": ["melt and quench on the learned potential PET-MAD-S 1.6 (with VASP's single points, to correct its pressure), 6 runs (98 to 101 atoms): 10,487 to 12,619 s each on 4 vCPUs (AMD EPYC).", "r²SCAN+rVV10 relaxation in VASP, 6 runs (98 to 101 atoms): 521 to 2,295 s each on 16 vCPUs (AMD EPYC).", "r²SCAN response to a field in VASP, 4 runs (98 to 101 atoms): 1,405 to 2,961 s each on 16 vCPUs (AMD EPYC, Intel Xeon).", "r²SCAN+rVV10 force constants in VASP, 4 runs (98 to 101 atoms): 610 to 1,290 s each on 16 vCPUs (AMD EPYC, Intel Xeon).", "r²SCAN+rVV10 elastic constants in VASP, 6 runs (98 to 101 atoms): 1,413 to 4,052 s each on 16 vCPUs (AMD EPYC).", "HSE06 levels in VASP, 4 runs (98 to 101 atoms): 264 to 568 s each on 16 vCPUs (AMD EPYC).", "r²SCAN optical spectrum in VASP, 4 runs (98 to 101 atoms): 982 to 1,692 s each on 16 vCPUs (AMD EPYC)."]}